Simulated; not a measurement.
{"formula": "Li13P4N10Cl3", "space_group": "Fm-3m", "property": "Bader charges", "method": {"name": "r²SCAN, with Bader's analysis of the density", "program": "our DFT code", "known_error": "In our tests on over 100 crystals, our DFT code's and VASP's mean charges of an element differed by 0.01 e in the median, and by about 0.3 e at most, in perchlorates, where our DFT code's match a calculation with all the electrons."}, "notes": ["A Bader charge is not an oxidation state: in a salt it's usually smaller, and in an alloy it also counts how the atoms share the space.", "Our own script averages the atoms' charges, and gives any maximum of the density on a bond between two like atoms of a non-metal or metalloid to those atoms.", "The remaining notes are on the crystal's structure and ground state.", "The gap in r²SCAN is typically 20 to 30% too narrow, by our tests."], "values": {"mean_charges_e": {"Li": 0.9, "P": 3.53, "N": -2.29, "Cl": -0.93}, "mean_basin_volumes_Å3": {"Li": 3.3, "P": 3.5, "N": 17.8, "Cl": 32.3}}, "structure": {"cell": {"a": 13.852}, "sites": [["Li", "24e", 0.144, 0, 0], ["Li", "32f", 0.3718, 0.3718, 0.3718], ["Li", "48h", 0, 0.1821, 0.1821], ["P", "32f", 0.1776, 0.1776, 0.1776], ["N", "32f", 0.1123, 0.1123, 0.1123], ["N", "48g", 0.1133, 0.25, 0.25], ["Cl", "24e", 0.3162, 0, 0]], "relaxed_in": "r²SCAN", "starting_structure": "a measured one from the Crystallography Open Database"}, "ground_state": {"method": "r²SCAN", "program": "our DFT code", "energy_above_hull_meV_per_atom": 0, "magnetic_order": "none"}, "run_times": {"this_property": ["Our DFT code, r²SCAN single point with Bader charges (60 atoms, 4×4×4 k-mesh): 16 s on 16 vCPUs (AMD EPYC)."]}}